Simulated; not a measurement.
{"property": "binding of a point defect to a dislocation", "host": "CdTe", "host_structure": "zinc-blende", "dislocation": "30° Shockley partial", "burgers_vector": "1/6⟨112⟩, 2.68 Å long", "line": "⟨110⟩", "glide_plane": "{111}", "core": "Te core", "form": "another bonding, which relaxed from the start 'glide set, with its core atoms paired along the line'", "defect": "Sn in place of Cd", "series": ["Substitutes for Cd, and its vacancy, at the 30° Shockley partial (Te core) in CdTe, by defect", "Sn in place of Cd at the dislocations of CdTe, by dislocation"], "definition": "The defect's energy in the perfect crystal less that at its best place found at the core, each over the same cell without it, so that a positive value means attraction. The defect is defined by the atoms added and removed, and may take any shape. The main value has the Fermi level 57% of the way up each method's own gap, which is about as near to the middle as the clean cores stay neutral in HSE06, and on each side the charge that HSE06 makes stable there, among those found. The cores' own bands keep their filling.", "cell": "A periodic cell of 576 atoms, 18.5 Å long along the line, has two straight dislocations of opposite sign, joined by a ribbon of intrinsic stacking fault. Each lies 22 Å from the nearest other, and the cell was strained to cancel its mean stress, except along the line. The two cores are chemically unlike, and can carry opposite charges, which shifts each one's electrostatic potential. One dislocation takes the defect.", "method": "Plane-wave PAW DFT in our DFT code, at 0 K, with no vibrations or spin–orbit coupling. Every run has a cutoff of 330 eV (the middle of its fade, and below the program's default for many elements), with our DFT code's larger frozen core for Cd and Te, and Gaussian smearing of 0.01 eV. r²SCAN relaxed the structures, at its own lattice. The values in HSE06 and a dielectric-dependent r²SCAN hybrid (13.3% exact exchange, which is 1/ε∞ in r²SCAN) are single points on those. Each supercell's energy follows our DFT code's search for lower electronic states, magnetic ones included. The reference is a perfect supercell of 576 atoms with the same length along the line. Forces are under 0.02 eV/Å, at the k-point (¼, ¼, ¼). Charged cells have Kumagai and Oba's correction, with r²SCAN's static permittivity (a mean of 10.7), and the two cells are aligned by the potential at the atoms farthest from the cores. A charge counts only where our own test finds its carriers bound to the defect, and not spread through the cell or along a core. A carrier that only a hybrid's own relaxation would trap is missed.", "search": "At the core the learned potential PET-MAD made 62 relaxations, from unlike sites and from random leaps. At each charge of the main search another learned potential relaxed 42 starts. DFT relaxed 23 structures: the lowest of those and some sites picked for their strain or bonding, and at other charges its own lowest and some with a bond opened. The perfect crystal was searched likewise, with 11 in DFT.", "known_errors": "This kind of calculation missed its small check against measurements. In Si, r²SCAN binds neutral O 44% and neutral B 90% more strongly than measured, and neutral Au 53% more weakly, though measurements average over sites. A weaker check of sites, mostly against images of nitride alloys, passed with 9 of 10: in eight cases in GaN, AlN and diamond (four from one experiment) r²SCAN puts the solute on the observed side of the core, as its size alone would, and in GaN it picks the dislocation that gathers more Al, but not the one that gathers more Mg. Binding energies in other hosts, and the charge levels, are unchecked. In 15 repeats, a cell with 1.8 times the atoms changed r²SCAN's binding by 0.025 eV (3%) on average, and by up to 0.08 eV (20%) for a charged dopant in GaAs. In 5, a longer line changed it by 0.016 eV (1%) on average. In 29 random cases, two searches from different seeds, one twice as wide and neither with exchanges of atoms, gave main values within 0.05 eV in 25. For a vacancy and an interstitial in SiC they differed by 0.6 and 0.7 eV (19 and 66%). In 6 cases the energy at some charge differed by over 0.1 eV, so the other charges and the levels are less sure. On 67 bindings in 14 semiconductors, r²SCAN in VASP differed by 0.024 eV (2%) on average, and at most by 0.18 eV (43%), for Cu in InP. That leaves out five in which VASP ended in another spin state, and those in which it gave no value. In 58 tests of r²SCAN, PBEsol and RPBE on small cells, these settings gave forces within 0.5% of those at 600 eV with the default cores.", "doubts": ["A charged defect's binding here includes the electrostatic potential of a charged line, which depends on the distance to the other core, and in a real crystal on its screening."], "charge": {"at_the_core": 2, "in_the_perfect_crystal": 1}, "binding_energy_eV": {"r²SCAN": 0.75, "HSE06": 0.89, "dielectric-dependent r²SCAN hybrid": 0.81}, "agreement": "All find attraction. They span 0.14 eV, or 17% of their mean size.", "by_charge": {"+2": {"r²SCAN at the core": "4 Te at 2.77–2.87 Å, 0.0 μB", "r²SCAN in the perfect crystal": "4 Te at 2.81 Å, 0.0 μB", "binding_eV": {"r²SCAN": 1.04, "HSE06": 1.1}}, "+1": {"r²SCAN at the core": "5 Te at 2.94–3.54 Å, 1.0 μB", "r²SCAN in the perfect crystal": "4 Te at 2.94 Å, 1.0 μB", "binding_eV": {"r²SCAN": 0.66, "HSE06": 0.7}}, "0": {"r²SCAN at the core": "4 Te at 2.91–3.16 Å, 0.0 μB", "r²SCAN in the perfect crystal": "4 Te at 3.06 Å, 0.0 μB", "binding_eV": {"r²SCAN": 0.45, "HSE06": 0.42}}, "−2": {"r²SCAN at the core": "leaves electrons in a band", "r²SCAN in the perfect crystal": "leaves electrons in a band"}}, "charge_levels": {"about": "Transitions between the charges that count, in eV above the perfect crystal's valence edge, so with no shallow, hydrogen-like ones. HSE06 has only the charges that r²SCAN makes stable in or near its gap, at the core or in the crystal. The core's are given only within the window in which the clean core stays neutral, as judged by the clean array's bands and by opening or forming a bond to trap two carriers, with like trials of one. Here it's narrowed by a deeper trap, which separate runs found by relaxing a guest's charged form without the guest.", "r²SCAN": {"crystal's_gap": 1.17, "in_the_perfect_crystal": {"+2/+1": 0.38, "+1/0": 0.69}, "window": [0.55, 1.12], "at_the_core": {"+2/+1": 0.75, "+1/0": 0.9}, "binding_eV_with_the_Fermi_level_at_the_window's_ends": [0.87, 0.45]}, "HSE06": {"crystal's_gap": 1.52, "in_the_perfect_crystal": {"+2/+1": 0.66, "+1/0": 0.9}, "window": [0.86, 1.46], "at_the_core": {"+2/+1": 1.06, "+1/0": 1.17}, "binding_eV_with_the_Fermi_level_at_the_window's_ends": [0.9, 0.42]}}, "by_place": {"about": "r²SCAN's binding at each unlike place that it relaxed, with the charge 0 there and in the perfect crystal.", "columns": ["x from the core's middle (Å)", "y", "the clean site's volume (% over the crystal's)", "nearest atoms", "binding (eV)"], "rows": [[0.8, 0.8, -3.2, "4 Te at 2.91–3.16 Å", 0.45], [0.8, 0.8, -3.4, "4 Te at 2.91–3.15 Å", 0.45], [-1.3, 0.8, -3.2, "4 Te at 2.91–3.17 Å", 0.41], [-0.1, 0.2, -3.4, "5 Te at 3.02–3.34 Å", 0.37], [-1.7, 4.1, 1.9, "4 Te at 2.98–3.17 Å", 0.36], [2.3, 4.2, 3.2, "4 Te at 2.99–3.15 Å", 0.36], [-0.4, 0.2, -3.2, "5 Te at 3.05–3.33 Å", 0.35], [-5.0, 0.8, -1.1, "4 Te at 2.91–3.11 Å", 0.34], [12.5, -10.8, 0.0, "4 Te at 3.06–3.07 Å", 0.0, "between the dislocations"]]}, "structures_in_r²SCAN": {"about": "Of the main states. Atoms are given in Å from the guest, with z along the line, and at the core y normal to {111}. The crystal's nearest neighbours are 2.84 Å apart. A Löwdin charge depends on its basis, and suits only a comparison of the two places.", "clean_core": {"period_ang": 9.27, "in_9.27_ang_of_line": {"rings_of_3_4_5_or_7_atoms": {"4": 1}, "atoms_without_their_four_usual_neighbours": {"Te bonded to 3 Cd": 2}}, "shortest_and_longest_bonds_ang": {"Cd–Te": [2.76, 2.94]}, "least_and_greatest_bond_angle_deg": [84, 134]}, "at_the_core": {"ang_from_the_core's_middle": 0.8, "side": "level with its middle", "clean_site's_Voronoi_volume_percent_over_the_crystal's": -3.2, "clean_site's_neighbours": {"Te": 4}, "electron's_potential_energy_at_the_clean_site_over_the_far_atoms'_eV": 0.51, "nearest_atoms": "4 Te at 2.77–2.87 Å", "ang_off_its_site": 0.26, "host_atoms_that_moved_over_0.3_bonds": 1, "Lowdin_charge_e": 0.42, "moment_added_to_the_cell_muB": 0.0, "charge_correction_eV": 0.24, "atoms": ["Sn 0.00 0.00 0.00", "Te 2.27 -1.01 -1.24", "Te -1.36 -0.84 2.28", "Te 0.36 2.80 0.43", "Te -1.48 -0.75 -2.34", "Te 2.23 -0.90 3.35", "Cd -1.06 3.86 -1.92", "Cd -1.55 -3.69 2.05", "Cd 2.44 -3.76 -0.53", "Cd 0.21 0.11 -4.54", "Cd -4.04 0.15 2.25", "Te -0.23 -4.67 -0.26", "Cd -1.51 -3.69 -2.54", "Cd -4.18 0.23 -2.29", "Cd -0.96 3.66 2.92", "Cd 4.88 0.13 -0.95", "Cd 3.24 3.75 0.83", "Te 0.39 2.94 -4.15"]}, "in_the_perfect_crystal": {"nearest_atoms": "4 Te at 2.94 Å", "ang_off_its_site": 0.01, "host_atoms_that_moved_over_0.3_bonds": 0, "Lowdin_charge_e": 0.29, "moment_added_to_the_cell_muB": 1.0, "guest's_Hirshfeld_moment_muB": 0.13, "charge_correction_eV": 0.06, "atoms": ["Sn 0.00 0.00 0.00", "Te 0.00 2.94 0.00", "Te 1.39 -0.97 2.40", "Te -2.78 -0.98 0.01", "Te 1.40 -0.98 -2.40", "Cd -0.03 0.03 -4.70", "Cd 1.34 -3.86 -2.32", "Cd -2.68 -3.86 0.00", "Cd 1.34 -3.86 2.32", "Cd -0.03 0.03 4.70", "Cd -4.06 0.03 -2.38", "Cd -1.37 3.82 -2.38", "Cd -1.37 3.82 2.38", "Cd -4.06 0.03 2.39", "Cd 4.10 0.03 2.32", "Cd 2.76 3.82 0.00", "Cd 4.10 0.03 -2.32"]}}, "run_times": ["r²SCAN relaxation of the host alone in the dipole's cell, with a search for lower electronic states, in our DFT code (576 atoms): 81 s on one H200.", "a search of a defect's sites and shapes, with the learned potential PET-MAD, 2 runs (576 atoms): 136 to 186 s each on 16 vCPUs (Intel Xeon).", "r²SCAN relaxation of the defect in the dipole's cell, with a search for lower electronic states, in our DFT code, 23 runs (576 atoms): 70 to 242 s each on one H100.", "relaxations with a learned potential, and not DFT, 8 runs (576 atoms): 6 to 16 s each on one shared H100.", "r²SCAN relaxation of the host after the guest has left, in the dipole's cell, with a search for lower electronic states, in our DFT code, 4 runs (576 atoms): 77 to 116 s each on one H100.", "HSE06 single point of the defect in the dipole's cell, with a search for lower electronic states, in our DFT code, 3 runs (576 atoms): 177 to 199 s each on one H100.", "HSE06 single point of the host alone in the dipole's cell, with a search for lower electronic states, in our DFT code (576 atoms): 143 s on one H200.", "r²SCAN relaxation of carriers that the clean core traps, in the dipole's cell, with a search for lower electronic states, in our DFT code, 7 runs (576 atoms): 87 to 180 s each on one H100.", "HSE06 single point of carriers that the clean core traps, in the dipole's cell, with a search for lower electronic states, in our DFT code, 3 runs (576 atoms): 159 to 165 s each on one H100.", "dielectric-dependent r²SCAN hybrid single point of the defect in the dipole's cell, with a search for lower electronic states, in our DFT code (576 atoms): 246 s on one H100.", "dielectric-dependent r²SCAN hybrid single point of the host alone in the dipole's cell, with a search for lower electronic states, in our DFT code (576 atoms): 204 s on one H200.", "r²SCAN relaxation of the host alone in the perfect supercell, with a search for lower electronic states, in our DFT code (576 atoms): 61 s on one H100.", "r²SCAN relaxation of the defect in the perfect supercell, with a search for lower electronic states, in our DFT code, 11 runs (576 atoms): 69 to 191 s each on one H100.", "HSE06 single point of the defect in the perfect supercell, with a search for lower electronic states, in our DFT code, 3 runs (576 atoms): 171 to 186 s each on one H100.", "HSE06 single point of the host alone in the perfect supercell, with a search for lower electronic states, in our DFT code (576 atoms): 135 s on one H200.", "dielectric-dependent r²SCAN hybrid single point of the defect in the perfect supercell, with a search for lower electronic states, in our DFT code (576 atoms): 253 s on one H100.", "dielectric-dependent r²SCAN hybrid single point of the host alone in the perfect supercell, with a search for lower electronic states, in our DFT code (576 atoms): 201 s on one H200."]}